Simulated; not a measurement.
{"formula": "N3S4O2F", "space_group": "P2_1/c", "property": "orbital make-up of the electronic states", "method": {"name": "r²SCAN+rVV10, with Löwdin's projections of the states", "program": "our DFT code", "known_error": "In our tests on 61 crystals, our DFT code and VASP agreed within 0.05 eV on a centre and 1 point on a share nine times in ten, but another choice of orbitals often changes a share by 10 to 60% of itself, and typically moves a centre by 0.1 eV, or by 0.3 for an early metal's d and 0.7 for a metal's p."}, "notes": ["Our DFT code projects the states on free atoms' orbitals, made orthogonal by Löwdin's method, and our own script averages over energy, so counts and shares are approximate.", "A shell's centre is the mean energy of the middle 80% of its filled states, over all its element's atoms, and its marks are the means around their 10% and 90% points. Its count includes its share of the bonds, so a formally empty shell has one too.", "What a shell has below the lowest energy that is counted, as in the 2s bands of N, O and F, is left out, so its count can be short.", "Energies are from the valence-band top, and states are counted down to −12 eV. A shell may have gaps between its marks, so its centre is a mean and needn't be a level. Weight in a distant band can pull a mark far out, and the centre too.", "The shares of the highest filled and the lowest empty state are means over any states that are degenerate with them. Those within 0.3 eV can differ, since a flatter band nearby can outweigh that state.", "The rest of the states lies in shells that aren't named, such as most elements' outer s, or in no orbital, as between the atoms.", "The remaining notes are on the crystal's structure and ground state.", "In a crystal of molecules, the gap in r²SCAN+rVV10 was typically 35 to 45% narrower than by G₀W₀ in our tests."], "structure": {"cell": {"a": 7.832, "b": 5.245, "c": 16.455, "beta": 112.09}, "sites": [["N", "4e", 0.1134, 0.1683, 0.2234], ["N", "4e", 0.2234, 0.0019, 0.541], ["N", "4e", 0.294, 0.5635, 0.2134], ["S", "4e", 0.0323, 0.729, 0.8692], ["S", "4e", 0.1443, 0.5879, 0.1131], ["S", "4e", 0.2963, 0.182, 0.7707], ["S", "4e", 0.3447, 0.2486, 0.0483], ["O", "4e", 0.3181, 0.1614, 0.9625], ["O", "4e", 0.3432, 0.0722, 0.1146], ["F", "4e", 0.4542, 0.6358, 0.914]], "relaxed_in": "r²SCAN+rVV10", "starting_structure": "a measured one from the Crystallography Open Database"}, "values": {"filled_shells": {"N 2p": {"electrons_per_atom": 3.6, "centre_eV": -3.63, "lower_mark_eV": -8.3, "upper_mark_eV": -0.9}, "S 3p": {"electrons_per_atom": 2.6, "centre_eV": -4.7, "lower_mark_eV": -9.4, "upper_mark_eV": -0.7}, "O 2p": {"electrons_per_atom": 4.8, "centre_eV": -3.73, "lower_mark_eV": -7.3, "upper_mark_eV": -1.7}, "F 2p": {"electrons_per_atom": 5.3, "centre_eV": -5.98, "lower_mark_eV": -9.6, "upper_mark_eV": -3.4}}, "shares_within_0.3_eV_of_the_valence_band_top_percent": {"S 3p": 51, "N 2p": 38, "O 2p": 4, "the rest": 7}, "shares_within_0.3_eV_of_the_conduction_band_bottom_percent": {"S 3p": 50, "N 2p": 43, "O 2p": 1, "the rest": 6}, "shares_of_the_highest_filled_state_percent": {"S 3p": 49, "N 2p": 40, "O 2p": 5, "the rest": 7}, "shares_of_the_lowest_empty_state_percent": {"S 3p": 51, "N 2p": 43, "O 2p": 1, "the rest": 6}}, "ground_state": {"method": "r²SCAN+rVV10", "program": "our DFT code", "energy_above_hull_meV_per_atom": 308, "magnetic_order": "none"}, "notes_on_the_results": {"notes": ["The remaining notes are on the crystal's structure and ground state.", "Its volume ends 5% smaller than in the measured structure from which it began. The calculation leaves out thermal and zero-point expansion."]}, "run_times": {"this_property": ["Our DFT code, r²SCAN+rVV10 single point with density of states (40 atoms, 60 k-points, 308-point k-mesh for the density of states): 2.0 min on 16 vCPUs (Intel Xeon)."]}}